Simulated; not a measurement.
{"defect": "N in place of O", "place": "in the electrode's outer plane at interface 1", "stack": "orthorhombic Hf₀.₅Zr₀.₅O₂ between W(001) electrodes with 6.0 more O per nm²", "series": ["N in place of O, in a stack of orthorhombic Hf₀.₅Zr₀.₅O₂ between W(001) electrodes with 6.0 more O per nm², by its depth", "Impurities in place of O at interface 1, in a stack of orthorhombic Hf₀.₅Zr₀.₅O₂ between W(001) electrodes with 6.0 more O per nm², by the element", "N in place of O at the interface, for orthorhombic Hf₀.₅Zr₀.₅O₂ between electrodes, by the electrode"], "model": "The clean cell has 274 atoms and an area of 133 Å², with sides of 11.4 and 11.7 Å. It repeats the electrode and the oxide with no vacuum, so it's a shorted capacitor with two interfaces, whose outer planes of metal are 18.6 Å apart. The electrode is 6 atomic planes of bcc W(001). It's strained by +3.0% and −1.2% in the plane, to fit the oxide, which has r²SCAN's lattice. The oxide has 8 O atoms beyond its formula for each interface. Its interior is polarised across the layers, from interface 2 towards interface 1, and its planes of Hf and Zr alternate. From interface 1 to 2, its planes of 10 cations have 18, 20, 20, 20, 20, 20 and 18 O atoms before, between and after them. The learned potential PET-MAD annealed its faces from 2200 K, with springs that kept the electrode whole and the layers from mixing. r²SCAN took the lowest of 3 such stacks, tried 14 local disturbances on it (none of the last round lowered it by over 0.06 eV), and relaxed its atoms and period. It is one model, and a real interface has many structures. ", "method": "Plane-wave PAW DFT, with waves that fade out about a cutoff of 510 eV and end at 561, a shifted 2×2×1 k-mesh and 0.2 eV of Gaussian smearing, extrapolated to none. The meta-GGA r²SCAN relaxed all the atoms. The screened hybrid HSE06, the meta-GGA LAK and the GGA PBEsol are single points on its structures. Each functional's last run had a search for lower electronic states, and a free spin unless a note says otherwise. A hybrid gives the oxide the widest gap of these, and is the least suited to the metal. The learned potential PET-MAD relaxed 40 starts at this site. r²SCAN relaxed 3 of the resulting forms. Before r²SCAN's lowest form was chosen, another learned potential relaxed 64 distortions of the best so far, and r²SCAN relaxed 3 of the new forms that it gave. The lattice is the clean stack's. Every formation energy includes r²SCAN's step to a 4×4×1 mesh, which is +0.01 eV. The oxide's band edges are its bulk's in the same functional, lined up by the potential at its inner atoms. The cell is neutral, so any charge on the defect comes from the electrodes, whose Fermi level sets it. Every value is for this cell's 7.5 × 10¹³ defects per cm², with no correction to a lone defect. Inside the oxide that density favours smaller charges, lowers a positive defect's levels and raises a negative one's. No value has vibrations or temperature.", "known_errors": "Against 10 measured barriers for electrons, in stacks with stoichiometric interfaces, HSE06 was 1.34 eV off on average (42% of their size), mostly too low. That failed our check, as it did no better between like cases than predicting no change. Against 8 measured barriers for electrons, in stacks with oxidised interfaces, HSE06 was 0.80 eV off on average (25% of their size), mostly too low. That failed our check, as it did no better between like cases than predicting no change. A defect's shift of the barrier had the measured sign in 9 of 9 cases in HSE06, as a median over sites, though 7 of those medians were under 0.1 eV. No formation energy or size of a shift was checked. Where this model's barriers differ from a real gate's, a defect inside the oxide can take another charge there, and its energy differs by about its charge times that. In r²SCAN, doubling the cell's area (at one k-point) lowered the formation energies of charged defects inside the oxide by 0.07 to 0.21 eV in HfO₂ (four cases, averaging 3.5% of their mean size) and by 0.4 to 0.5 eV in SiO₂ (three, 23%). It moved two in amorphous Al₂O₃ by −0.1 and +0.7 eV, the second of which had rebuilt the small cell's glass, and two at an interface by up to 0.06 eV. A harder search, from other random starts, agreed within 0.02 eV in 22 of 23 sampled cases, and lowered one O vacancy in a glass by 1.4 eV (23%). Both used only PET-MAD. Further starts from another learned potential lowered 5 of 50 cases by over 0.1 eV, by a median of 0.4 eV (19%) and up to 4.8, and the method says whether this case had those. No search annealed, so a lower form can still be missed, above all in a glass.", "notes": ["In r²SCAN O265 has left its site, 1.5 Å from the electrode's outer plane at interface 1, for a place 2.0 Å away and 1.6 Å from the electrode's outer plane at interface 1. So the values are of the defect together with that rearrangement.", "In r²SCAN the bonding also changed over 5 Å from the defect (Zr90–O109), which is particular to this model, and the bands' shifts include that dipole.", "In LAK the spins of far atoms differ from the clean stack's, which adds noise to that energy."], "conventions": "A formation energy exchanges atoms with N₂ molecules and O₂ molecules. Edges and peaks count from the Fermi level, and the near atoms' places from the defect, with z rising through the oxide from interface 1 to 2. The barrier runs from the Fermi level to the oxide's conduction edge. The bands' shift fades towards a far electrode because the two are shorted. The barrier's shift follows that of the bands back to the nearer interface, and a positive one raises the electrode's effective work function.", "the_site_in_the_clean_stack_in_r²SCAN": [{"atom": "O83", "bonds_angstrom": ["Zr 2.04", "Zr 2.05", "W 2.13"], "bader_charge": -1.27}], "electron_barrier_of_the_clean_interface_eV": {"HSE06": 1.6, "LAK": 1.27, "r²SCAN": 1.24, "PBEsol": 1.06}, "agreement_of_the_functionals": {"formation_energy": "the same sign in all, with a spread of 0.84 eV, or 37% of its mean size", "shift_of_the_barrier": "the same sign in all, with a spread of 0.07 eV, or 55% of its mean size"}, "relaxed_structure": {"r²SCAN": {"bonds_angstrom": {"N275": {"W67": 1.93, "W71": 1.95, "W56": 2.18, "W55": 2.2}}, "new_bonds_between_host_atoms_angstrom": {"W72–O265": 2.11, "Zr90–O265": 2.57, "Zr95–O114": 2.74}, "broken_bonds_angstrom": {"W67–W71": 3.88, "W67–O265": 4.21, "W74–O85": 3.47, "Zr90–O109": 3.07, "Zr96–O115": 3.03}, "largest_move_of_a_host_atom_angstrom": {"within 5 Å": 2.03, "beyond": 0.4}, "near_atoms_angstrom": {"N275": [0.0, 0.0, 0.0], "W67": [1.19, 1.51, 0.15], "W71": [-1.07, -1.62, -0.08], "W56": [-1.34, 0.81, -1.52], "W55": [1.25, -0.93, -1.55], "O262": [-1.92, -1.54, 1.67], "O85": [1.71, 1.54, 2.11], "O84": [0.51, -2.65, 1.65], "Zr94": [-0.41, -1.58, 3.1], "W41": [0.83, 1.28, -3.15], "W68": [-1.95, 2.98, 0.03], "O265": [-2.8, 1.71, 1.48], "W77": [3.58, -0.41, -0.11], "W70": [1.46, -3.29, -0.11], "W45": [-1.01, -1.41, -3.19], "W72": [-3.64, 0.45, 0.0], "O261": [3.13, -1.48, 1.62]}}}, "other_minima_without_the_electronic_search": {"r²SCAN": [{"eV_higher": 0.14, "bonded_to": "two W and one Zr"}, {"eV_higher": 0.55, "bonded_to": "three W and one Zr"}, {"eV_higher": 1.38, "bonded_to": "four W"}]}, "electrons": {"HSE06": {"oxide_edges_nearest_the_defect_in_the_clean_stack_eV": {"valence": -3.97, "conduction": 1.6}, "bader_charges": {"N275": -1.52, "W67": 0.84, "W71": 0.99, "W56": 0.28, "W55": 0.25}, "their_changes_from_the_clean_stack": {"W67": -0.21, "W71": 0.41, "W56": 0.28, "W55": 0.29}, "spin_on_the_near_atoms_muB": 0.0, "shift_of_the_oxide's_bands_eV_by_distance_from_that_interface": {"4 Å": -0.09, "7 Å": -0.12, "9 Å": -0.1, "12 Å": -0.08, "15 Å": -0.06}}, "LAK": {"oxide_edges_nearest_the_defect_in_the_clean_stack_eV": {"valence": -3.31, "conduction": 1.27}, "bader_charges": {"N275": -1.58, "W67": 0.86, "W71": 1.01, "W56": 0.3, "W55": 0.27}, "their_changes_from_the_clean_stack": {"W67": -0.2, "W71": 0.43, "W56": 0.28, "W55": 0.3}, "spin_on_the_near_atoms_muB": 0.0, "shift_of_the_oxide's_bands_eV_by_distance_from_that_interface": {"4 Å": -0.07, "7 Å": -0.11, "9 Å": -0.1, "12 Å": -0.07, "15 Å": -0.06}}, "r²SCAN": {"oxide_edges_nearest_the_defect_in_the_clean_stack_eV": {"valence": -3.21, "conduction": 1.24}, "bader_charges": {"N275": -1.49, "W67": 0.83, "W71": 0.98, "W56": 0.28, "W55": 0.25}, "their_changes_from_the_clean_stack": {"W67": -0.2, "W71": 0.41, "W56": 0.27, "W55": 0.29}, "spin_on_the_near_atoms_muB": 0.0, "shift_of_the_oxide's_bands_eV_by_distance_from_that_interface": {"4 Å": -0.06, "7 Å": -0.1, "9 Å": -0.09, "12 Å": -0.06, "15 Å": -0.05}}, "PBEsol": {"oxide_edges_nearest_the_defect_in_the_clean_stack_eV": {"valence": -2.81, "conduction": 1.06}, "bader_charges": {"N275": -1.41, "W67": 0.81, "W71": 0.95, "W56": 0.26, "W55": 0.23}, "their_changes_from_the_clean_stack": {"W67": -0.18, "W71": 0.38, "W56": 0.27, "W55": 0.29}, "spin_on_the_near_atoms_muB": 0.0, "shift_of_the_oxide's_bands_eV_by_distance_from_that_interface": {"4 Å": -0.04, "7 Å": -0.08, "9 Å": -0.07, "12 Å": -0.05, "15 Å": -0.05}}}, "run_times": ["search of the defect's forms with the learned potential PET-MAD (274 atoms): 615 s on 16 vCPUs (AMD EPYC).", "relaxation with r²SCAN, 8 runs (274 atoms): 97 to 753 s each on 32 vCPUs (AMD EPYC, Intel Xeon).", "single point with r²SCAN, 4 runs (274 atoms): 347 to 2,025 s each on 32 vCPUs (AMD EPYC, Intel Xeon).", "relaxations with a learned potential, and not DFT (274 atoms): 12 s on one shared H100.", "single point with HSE06, 2 runs (274 atoms): 292 to 322 s each on one H200.", "single point with LAK, 2 runs (274 atoms): 3,605 to 4,591 s each on 32 vCPUs (AMD EPYC, Intel Xeon).", "single point with PBEsol, 2 runs (274 atoms): 509 to 734 s each on 32 vCPUs (AMD EPYC)."]}